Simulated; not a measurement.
{"material": "amorphous SiO₂/largely crystalline HfO₂ with an oxide layer of 75% Nb and 25% Mo", "family": "dipole layers between amorphous silica and largely crystalline hafnia", "design": {"dopant": "Mo", "codopant": "Nb", "share": 75}, "added_cations_1e14_per_cm2": {"Mo": 1.81, "Nb": 5.44}, "method": "Learned potentials made this structure. NEP89 quenched the two films, and PET-MAD relaxed them, and then, with every mass set to 25 u, melted the middle of the stack at 5000 K, held it at 3200 K for 4.5 ps, cooled it to 1400 K in 9 ps and then to 100 K, and relaxed it. r²SCAN at 500 eV (PAW, Γ point, dipole correction) then relaxed it for up to 12 steps, towards 0.12 eV/Å. Atoms tagged 0 stayed where the potentials put them, and those tagged 2 moved as one body. The undoped stacks' and crystalline oxides' values were calculated beforehand in the DFT code, with the same PAW files. A threshold shift is the vacuum step of a blank, which is the same stack with a layer of HfO₂, less this stack's.", "check_against_measurements": "This method missed its check: for six elements, differences between mean shifts were 0.32 V off, where 0.25 was allowed and predicting no change gives 0.44. That supports a large change's direction, and not its size. The other quantities are unchecked. No measured shift was compared for Mo. No measured shift was compared for Nb.", "limits": "There is no silicon channel, gate metal or fixed charge, and the layer was put at the interface by hand. The potentials have no explicit long-range electrostatics. PET-MAD's energies favour large dipoles more than r²SCAN's do, so it probably exaggerates differences between layers. The slab's free faces can set its gap. The melt's height is fixed by an assumed volume for each oxide, which the added thickness mostly repeats.", "note": "This is one small glass. Its step scatters from glass to glass by 0.6 to 1.2 V, depending on the layer, so only the mean of many is a prediction. A state's shares are as the DFT code divides it among the atoms, and another division would give other shares.", "zero_of_the_shifts": "The blank only adds HfO₂ to HfO₂, which should shift nothing, yet its vacuum step lies 0.26 ± 0.05 V from that of the stack with no layer, for an unknown cause. So the zero of these shifts is unsure by about that much, and those from the blank were mostly more negative than the measured ones. This layer's mean shift is negative from the blank and positive from the stack with no layer, so the calculation doesn't show which way it moves a threshold.", "threshold_shift_of_all_cells_V": {"mean": -0.178, "standard_error": 0.065, "cells": 124, "mean_from_the_stack_with_no_layer": 0.084}, "r2SCAN": {"vacuum_step_hafnia_less_silica_eV": -1.055, "slab_gap_eV": 3.382, "highest_filled_state_shares": {"Si": 0.0, "O": 0.95, "Hf": 0.04, "Nb": 0.01, "Mo": 0.0}, "lowest_empty_state_shares": {"Si": 0.0, "O": 0.32, "Hf": 0.06, "Nb": 0.62, "Mo": 0.0}, "threshold_shift_V": -0.418, "largest_force_left_eV_per_angstrom": 0.12, "dopants": {"Mo": {"effective_coordination_number": 3.59, "oxygen_bond_angstrom": 1.749, "share_of_its_oxygens_on_Si": 0.25, "share_of_its_oxygens_on_Hf": 0.12}, "Nb": {"effective_coordination_number": 4.7, "oxygen_bond_angstrom": 1.924, "share_of_its_oxygens_on_Si": 0.27, "share_of_its_oxygens_on_Hf": 0.65}}, "Si_O_Si_bridges": 43, "oxygens_on_one_Si": 10, "O_O_bonds": 0}, "structure_from_the_learned_potentials": {"cell_angstrom": [10.5, 10.5, 30.0], "elements": "Si Si O O O O O Si O O Si O O O Si O O O Si O O Si Si O O O O Si O O O O Si O Si O Si O Si O O O O O Si O Si Si Si O O Si Si O O O O O O Si O O O O O Si O Si Si O Si O O O O Hf O Hf Hf Hf O O O O O O Hf Hf Hf O O O Hf Hf Hf O O O O O Hf O O O O Hf Hf O O Hf O Hf O O O Hf Hf O O O Hf Hf O O Hf O Hf Hf O Hf O Hf O O O O O O O O O O O O O Nb Nb O O Mo O O O O O O Nb O O O O O O O Nb O Mo O Nb O O O Nb", "tags": "00011101010000001100100100011011000111101101111110000000010110110001011022212212211211211212211211212222111122221212121212111122212211111111222211111111111111111111111111111", "positions_angstrom": [[7.484, 8.54, 6.193], [7.099, 0.85, 6.181], [1.597, 6.34, 5.85], [5.286, 0.909, 12.138], [5.272, 4.472, 12.153], [8.891, 8.183, 10.931], [4.735, 9.194, 8.859], [2.043, 9.25, 11.606], [6.748, 2.186, 5.315], [9.841, 2.725, 11.393], [2.865, 2.581, 6.318], [6.34, 3.605, 7.425], [8.898, 7.745, 6.239], [1.711, 3.65, 5.881], [1.023, 4.974, 6.492], [5.766, 0.5, 7.081], [2.782, 5.357, 12.397], [8.444, 5.128, 14.225], [5.43, 6.338, 5.956], [4.28, 2.982, 5.678], [6.756, 2.667, 10.916], [6.027, 9.98, 8.331], [9.657, 0.68, 8.011], [10.066, 4.55, 9.751], [5.428, 6.012, 7.571], [2.886, 7.628, 7.807], [1.308, 4.886, 8.094], [3.714, 4.203, 11.791], [1.18, 6.372, 10.54], [9.919, 5.189, 6.3], [6.513, 0.331, 9.668], [8.363, 2.525, 14.111], [6.574, 5.019, 8.208], [10.076, 2.051, 8.806], [5.82, 3.424, 5.884], [1.639, 2.626, 10.112], [5.748, 1.387, 10.65], [3.286, 2.727, 12.341], [1.549, 6.384, 12.152], [6.456, 7.503, 5.527], [4.316, 1.726, 9.931], [9.029, 4.223, 16.274], [7.07, 8.876, 7.741], [1.973, 7.911, 12.524], [6.556, 4.269, 11.186], [6.299, 4.915, 9.744], [7.997, 3.809, 15.103], [3.802, 1.196, 12.778], [9.516, 9.684, 10.798], [3.097, 2.569, 7.917], [2.08, 8.963, 5.721], [1.762, 10.338, 6.552], [2.645, 7.499, 6.203], [8.332, 1.097, 7.201], [2.472, 10.2, 7.995], [7.482, 9.965, 5.381], [10.321, 6.966, 8.251], [2.659, 8.742, 10.215], [4.007, 6.961, 5.513], [0.501, 5.778, 9.208], [2.846, 10.497, 12.218], [2.395, 1.121, 5.797], [9.413, 10.121, 9.232], [3.6, 4.19, 10.154], [0.201, 0.15, 6.881], [9.241, 6.435, 7.13], [7.943, 5.784, 7.821], [0.074, 3.016, 9.965], [3.154, 8.936, 8.729], [0.55, 9.758, 11.271], [3.142, 2.771, 9.497], [5.884, 4.93, 5.229], [5.604, 3.999, 22.755], [5.606, 7.499, 22.748], [8.131, 0.505, 22.949], [10.439, 7.396, 20.672], [8.128, 7.504, 22.946], [4.347, 0.499, 24.332], [5.228, 0.484, 20.621], [9.597, 4.001, 24.344], [2.877, 7.496, 22.939], [4.259, 2.345, 20.608], [6.603, 5.77, 21.054], [0.356, 0.512, 22.751], [3.707, 3.786, 15.687], [9.433, 9.257, 20.988], [4.348, 3.997, 24.338], [0.185, 3.749, 17.382], [2.69, 9.127, 19.371], [5.637, 2.251, 24.712], [5.489, 5.733, 17.079], [0.353, 3.999, 22.761], [9.597, 7.502, 24.333], [2.181, 2.351, 15.183], [7.948, 2.228, 19.484], [3.198, 2.245, 24.767], [1.489, 9.262, 20.97], [3.817, 7.356, 19.095], [0.389, 9.254, 24.695], [9.427, 3.577, 18.944], [1.765, 9.25, 23.228], [0.355, 7.498, 22.75], [2.881, 0.502, 22.942], [3.198, 9.247, 24.753], [1.544, 5.71, 21.155], [0.098, 0.584, 20.676], [5.502, 4.044, 20.541], [3.721, 0.331, 19.176], [8.447, 5.757, 24.766], [9.6, 0.503, 24.336], [5.608, 0.509, 22.753], [1.761, 2.249, 23.241], [1.278, 0.599, 18.939], [5.636, 9.25, 24.7], [5.878, 8.4, 16.125], [7.013, 5.752, 23.238], [2.868, 2.211, 19.072], [8.129, 4.002, 22.958], [9.413, 7.902, 18.859], [3.198, 5.752, 24.764], [5.414, 7.444, 20.641], [7.016, 9.254, 23.236], [9.665, 9.452, 16.806], [1.425, 4.196, 19.136], [8.04, 9.366, 19.534], [6.702, 0.49, 19.244], [4.346, 7.496, 24.328], [1.761, 5.746, 23.24], [8.45, 9.253, 24.764], [0.012, 3.993, 20.679], [0.387, 5.754, 24.712], [7.013, 2.253, 23.243], [4.241, 9.145, 20.843], [3.921, 4.339, 18.834], [6.752, 9.157, 21.109], [9.393, 2.236, 21.021], [6.548, 3.594, 18.866], [6.586, 7.9, 18.896], [6.747, 2.344, 21.127], [9.199, 0.517, 19.11], [8.449, 2.252, 24.772], [5.637, 5.751, 24.704], [0.389, 2.249, 24.715], [2.877, 3.998, 22.955], [4.109, 5.713, 20.949], [5.039, 3.737, 16.918], [0.351, 0.375, 17.137], [0.349, 5.899, 13.13], [7.818, 7.654, 13.521], [6.525, 7.207, 17.125], [6.542, 3.504, 15.706], [3.68, 1.312, 14.357], [0.632, 1.702, 13.663], [1.312, 7.118, 19.146], [7.754, 5.214, 11.755], [0.009, 7.434, 15.333], [2.755, 5.744, 19.611], [0.329, 5.787, 17.04], [9.506, 5.707, 20.802], [1.501, 0.49, 15.742], [0.872, 4.054, 15.187], [8.84, 0.18, 11.931], [9.853, 1.881, 16.846], [1.57, 8.921, 17.526], [0.101, 7.754, 17.28], [1.868, 2.542, 17.224], [7.68, 7.124, 11.936], [6.135, 7.573, 11.439], [9.535, 1.703, 12.892], [4.479, 2.19, 17.676], [8.155, 6.895, 16.651], [1.506, 2.215, 20.972], [10.191, 5.61, 14.958]]}, "structure_after_r2SCAN": {"cell_angstrom": [10.5, 10.5, 30.0], "elements": "Si Si O O O O O Si O O Si O O O Si O O O Si O O Si Si O O O O Si O O O O Si O Si O Si O Si O O O O O Si O Si Si Si O O Si Si O O O O O O Si O O O O O Si O Si Si O Si O O O O Hf O Hf Hf Hf O O O O O O Hf Hf Hf O O O Hf Hf Hf O O O O O Hf O O O O Hf Hf O O Hf O Hf O O O Hf Hf O O O Hf Hf O O Hf O Hf Hf O Hf O Hf O O O O O O O O O O O O O Nb Nb O O Mo O O O O O O Nb O O O O O O O Nb O Mo O Nb O O O Nb", "tags": "00011101010000001100100100011011000111101101111110000000010110110001011022212212211211211212211211212222111122221212121212111122212211111111222211111111111111111111111111111", "positions_angstrom": [[7.484, 8.54, 6.193], [7.099, 0.85, 6.181], [1.597, 6.34, 5.85], [5.328, 0.822, 12.099], [5.313, 4.407, 12.169], [8.977, 8.049, 10.862], [4.735, 9.194, 8.859], [2.031, 9.159, 11.586], [6.748, 2.186, 5.315], [9.891, 2.617, 11.42], [2.865, 2.581, 6.318], [6.34, 3.605, 7.425], [8.898, 7.745, 6.239], [1.711, 3.65, 5.881], [1.023, 4.974, 6.492], [5.766, 0.5, 7.081], [2.838, 5.303, 12.395], [8.448, 4.768, 14.182], [5.43, 6.338, 5.956], [4.28, 2.982, 5.678], [6.769, 2.626, 10.882], [6.027, 9.98, 8.331], [9.657, 0.68, 8.011], [10.076, 4.509, 9.767], [5.428, 6.012, 7.571], [2.886, 7.628, 7.807], [1.308, 4.886, 8.094], [3.752, 4.122, 11.82], [1.19, 6.299, 10.552], [9.919, 5.189, 6.3], [6.55, 0.306, 9.648], [8.379, 2.183, 14.072], [6.574, 5.019, 8.208], [10.076, 2.051, 8.806], [5.82, 3.424, 5.884], [1.658, 2.59, 10.116], [5.769, 1.345, 10.626], [3.345, 2.633, 12.372], [1.555, 6.274, 12.164], [6.456, 7.503, 5.527], [4.332, 1.666, 9.907], [9.033, 3.812, 16.233], [7.07, 8.876, 7.741], [1.907, 7.83, 12.518], [6.572, 4.22, 11.169], [6.299, 4.894, 9.741], [7.986, 3.452, 15.064], [3.842, 1.07, 12.737], [9.536, 9.573, 10.728], [3.097, 2.569, 7.917], [2.08, 8.963, 5.721], [1.762, 10.338, 6.552], [2.645, 7.499, 6.203], [8.332, 1.097, 7.201], [2.472, 10.2, 7.995], [7.482, 9.965, 5.381], [10.321, 6.966, 8.251], [2.641, 8.655, 10.194], [4.007, 6.961, 5.513], [0.49, 5.754, 9.213], [2.881, 10.401, 12.138], [2.395, 1.121, 5.797], [9.426, 10.07, 9.185], [3.641, 4.12, 10.182], [0.201, 0.15, 6.881], [9.241, 6.435, 7.13], [7.943, 5.784, 7.821], [0.089, 2.977, 9.993], [3.154, 8.936, 8.729], [0.559, 9.727, 11.23], [3.162, 2.727, 9.5], [5.884, 4.93, 5.229], [5.604, 3.451, 22.722], [5.607, 6.952, 22.716], [8.132, -0.042, 22.917], [10.451, 6.862, 20.648], [8.129, 6.956, 22.914], [4.348, -0.049, 24.3], [5.246, -0.061, 20.588], [9.598, 3.454, 24.312], [2.878, 6.948, 22.907], [4.266, 1.795, 20.567], [6.598, 5.231, 21.003], [0.357, -0.036, 22.718], [3.668, 3.395, 15.739], [9.437, 8.728, 20.963], [4.349, 3.45, 24.305], [0.16, 3.292, 17.355], [2.714, 8.59, 19.353], [5.638, 1.704, 24.68], [5.467, 5.24, 17.143], [0.354, 3.452, 22.729], [9.598, 6.955, 24.301], [2.159, 1.952, 15.166], [7.957, 1.686, 19.453], [3.198, 1.697, 24.734], [1.497, 8.736, 20.936], [3.84, 6.817, 19.078], [0.39, 8.706, 24.663], [9.431, 3.046, 18.908], [1.766, 8.702, 23.196], [0.356, 6.95, 22.718], [2.882, -0.045, 22.909], [3.199, 8.7, 24.721], [1.553, 5.183, 21.126], [0.11, 0.057, 20.642], [5.501, 3.499, 20.51], [3.76, -0.212, 19.13], [8.448, 5.21, 24.733], [9.601, -0.044, 24.303], [5.609, -0.038, 22.72], [1.762, 1.702, 23.208], [1.306, 0.074, 18.899], [5.637, 8.703, 24.667], [5.818, 7.877, 16.064], [7.014, 5.204, 23.205], [2.893, 1.651, 19.026], [8.129, 3.455, 22.926], [9.431, 7.365, 18.83], [3.199, 5.204, 24.731], [5.429, 6.908, 20.608], [7.016, 8.706, 23.204], [9.7, 8.985, 16.816], [1.402, 3.737, 19.09], [8.07, 8.84, 19.509], [6.72, -0.047, 19.218], [4.347, 6.949, 24.295], [1.762, 5.199, 23.208], [8.451, 8.705, 24.732], [0.015, 3.462, 20.647], [0.388, 5.206, 24.679], [7.014, 1.706, 23.21], [4.243, 8.607, 20.819], [3.921, 3.791, 18.834], [6.76, 8.617, 21.072], [9.394, 1.702, 20.991], [6.543, 3.04, 18.833], [6.592, 7.408, 18.845], [6.752, 1.803, 21.092], [9.226, -0.009, 19.076], [8.45, 1.704, 24.739], [5.638, 5.203, 24.672], [0.39, 1.701, 24.682], [2.878, 3.451, 22.923], [4.104, 5.175, 20.938], [5.035, 3.256, 16.91], [0.383, -0.078, 17.089], [0.391, 5.66, 13.114], [7.872, 7.504, 13.486], [6.494, 6.717, 17.083], [6.53, 3.137, 15.651], [3.719, 1.058, 14.319], [0.677, 1.346, 13.601], [1.343, 6.627, 19.126], [7.801, 5.13, 11.717], [-0.018, 7.032, 15.323], [2.766, 5.213, 19.592], [0.382, 5.34, 16.965], [9.517, 5.177, 20.774], [1.514, 0.042, 15.676], [0.864, 3.63, 15.117], [8.784, 0.027, 11.838], [9.857, 1.41, 16.786], [1.622, 8.42, 17.473], [0.14, 7.285, 17.273], [1.836, 2.069, 17.211], [7.734, 7.029, 11.884], [6.193, 7.494, 11.4], [9.579, 1.466, 12.834], [4.466, 1.677, 17.61], [8.124, 6.417, 16.598], [1.508, 1.692, 20.927], [10.202, 5.215, 14.92]]}, "run_times": ["melt and quench of 2 cells with the learned potential PET-MAD, 64 runs (173 atoms): 2,499 to 8,274 s each on 4 vCPUs (AMD EPYC, Intel Xeon).", "r²SCAN relaxation, 127 runs (173 atoms): 129 to 1,338 s each on 16 vCPUs (AMD EPYC, Intel Xeon).", "HSE06 single point, 4 runs (173 atoms): 445 to 1,099 s each on 16 vCPUs (AMD EPYC, Intel Xeon)."]}